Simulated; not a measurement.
{"formula": "HfTe5", "space_group": "Cm", "property": "Raman spectrum", "method": {"name": "harmonic modes at Γ, from force constants by displacements in r²SCAN+rVV10, and Born charges and Raman tensors by perturbation theory in r²SCAN, with Placzek's formula for a powder's areas at 532 nm and 300 K, off resonance", "program": "The DFT code, with our own scripts for the modes, their symmetries and their areas", "known_error": "In our tests on 40 insulators, half of 110 measured Raman lines were met within 1.4%, and nine in ten within 7%."}, "notes": ["Strongest means of largest area. Widths aren't calculated, and a narrow line may stand taller.", "Only a few kinds of bond are examined in naming a mode's motion, so it may also stretch others.", "Polar modes are given at their transverse frequencies, with only the Raman area that is scattered within about 15 cm⁻¹ of those. Their longitudinal and oblique waves scatter at other frequencies, and are left out of the lines, the total and the shares.", "Stability away from Γ wasn't calculated.", "The values leave out spin–orbit coupling.", "The remaining notes are on the crystal's structure and ground state.", "With spin–orbit coupling a gap in r²SCAN+rVV10 is usually too narrow, so it needn't be nearer the real one than the gap without."], "caution": "Some of these results are doubtful; see the notes after them.", "values": {"lines_allowed_by_symmetry": 15, "strongest_line_cm-1": null, "strongest_line_percent_of_area": null, "strongest_line_efficiency_1e-9_per_cm_per_sr": null, "total_efficiency_1e-9_per_cm_per_sr": null, "lines": [{"frequency_cm-1": 29, "symmetry": "A″", "area_percent_of_strongest": null, "kinetic_energy_and_motion": "Te 91%"}, {"frequency_cm-1": 40, "symmetry": "A′", "area_percent_of_strongest": null, "kinetic_energy_and_motion": "Te 86%"}, {"frequency_cm-1": 79, "symmetry": "A′", "area_percent_of_strongest": null, "kinetic_energy_and_motion": "Te 86%"}, {"frequency_cm-1": 87, "symmetry": "A″", "area_percent_of_strongest": null, "kinetic_energy_and_motion": "Te 98%"}, {"frequency_cm-1": 89, "symmetry": "A′", "area_percent_of_strongest": null, "kinetic_energy_and_motion": "Te 89%"}, {"frequency_cm-1": 93, "symmetry": "A″", "area_percent_of_strongest": null, "kinetic_energy_and_motion": "Te 96%"}, {"frequency_cm-1": 106, "symmetry": "A′", "area_percent_of_strongest": null, "kinetic_energy_and_motion": "Te 96%; stretches Te–Te"}, {"frequency_cm-1": 115, "symmetry": "A″", "area_percent_of_strongest": null, "kinetic_energy_and_motion": "Te 100%; stretches Te–Te"}, {"frequency_cm-1": 116, "symmetry": "A′", "area_percent_of_strongest": null, "kinetic_energy_and_motion": "Te 97%"}, {"frequency_cm-1": 121, "symmetry": "A′", "area_percent_of_strongest": null, "kinetic_energy_and_motion": "Te 98%"}, {"frequency_cm-1": 136, "symmetry": "A′", "area_percent_of_strongest": null, "kinetic_energy_and_motion": "Te 90%"}, {"frequency_cm-1": 138, "symmetry": "A″", "area_percent_of_strongest": null, "kinetic_energy_and_motion": "Hf 62%, Te 38%; stretches Hf–Te"}, {"frequency_cm-1": 160, "symmetry": "A′", "area_percent_of_strongest": null, "kinetic_energy_and_motion": "Te 96%; stretches Te–Te"}, {"frequency_cm-1": 171, "symmetry": "A′", "area_percent_of_strongest": null, "kinetic_energy_and_motion": "Hf 53%, Te 47%; stretches Hf–Te"}, {"frequency_cm-1": 183, "symmetry": "A′", "area_percent_of_strongest": null, "kinetic_energy_and_motion": "Te 59%, Hf 41%; stretches Hf–Te"}], "optical_modes_by_where_symmetry_allows_them": {"Raman and infrared": "10A′ + 5A″"}, "mean_electronic_permittivity": 22.14}, "structure": {"cell": {"a": 13.874, "b": 3.976, "c": 8.917, "beta": 127.69}, "sites": [["Hf", "2a", 0, 0, 0], ["Te", "2a", 0.0571, 0, 0.7318], ["Te", "2a", 0.3647, 0, 0.6854], ["Te", "2a", 0.5145, 0, 0.259], ["Te", "2a", 0.695, 0, 0.1925], ["Te", "2a", 0.7539, 0, 0.9136]], "relaxed_in": "r²SCAN+rVV10", "starting_structure": "a calculated one from the Alexandria database"}, "ground_state": {"method": "r²SCAN+rVV10", "program": "dft", "energy_above_hull_meV_per_atom": 40, "magnetic_order": "none"}, "notes_on_the_results": {"notes": ["In r²SCAN+rVV10 the least direct gap is only 0.68 eV, under our limit of 0.7 eV, below which a response of third order depends strongly on the gap, and may not be converged. So the lines' areas are unsettled, and nothing that rests on them counts as a value.", "Its lines under 50 cm⁻¹ aren't counted among the strongest, in the shares or in the efficiencies. They lie close to the laser's own line, and their areas go nearly as the inverse square of an unsure frequency. As calculated, and in percent of the strongest line above 50 cm⁻¹, those areas are 12 at 29 and 20 at 40 cm⁻¹.", "By the unsettled areas, the line of largest area above 50 cm⁻¹, at 79 cm⁻¹ and of symmetry A′, has an efficiency of 674133 × 10⁻⁹ per cm and steradian, and 36% of the area of all the transverse lines above 50 cm⁻¹. Together, they have 1858538 × 10⁻⁹ per cm and steradian.", "In the vibration at 79 cm⁻¹, with the largest move of an atom taken as 0.1 Å, the first-order changes of length include −0.04 to +0.08 Å for Te–Te (2.90 to 3.15 Å long, and changing most at 2.90) and −0.03 to +0.05 Å for Hf–Te (2.92 to 3.01 Å long, and changing most at 3.01).", "For the three strongest lines above 50 cm⁻¹ by the unsettled areas, the sites with at least 15% of the kinetic energy are: Te3 (38%) and Te2 (32%) in the A′ line at 79 cm⁻¹; Te5 (64%) and Te1 (25%) in the A″ line at 115 cm⁻¹; Te3 (34%), Te2 (30%) and Te5 (21%) in the A′ line at 136 cm⁻¹. An element's sites are numbered in the structure's order.", "With a least direct gap of only 0.68 eV in r²SCAN+rVV10, the Raman strengths are rough, and in our test a gap of 1.2 eV gave ZnO the wrong strongest line. They grow fast as a gap narrows, so any error in the gap shows in them, and a laser of 2.33 eV that is near the real gap, or above it, gives other strengths, by resonance.", "The remaining notes are on the crystal's structure and ground state.", "The crystal lies 40 meV per atom above another structure of this formula, a measured one (COD 1527386) in space group Cmcm.", "In r²SCAN+rVV10, a gap as narrow as this crystal's is often half the real one, or less."]}, "run_times": {"this_property": ["r²SCAN+rVV10 finite-difference Γ-point phonons with their ground state, 2 runs (6 atoms): 2.2 min (225 k-points) and 6.7 min (800 k-points) on 16 vCPUs (AMD EPYC).", "r²SCAN DFPT permittivity and Born charges with their ground state (6 atoms, 225 k-points, 450-point k-mesh for the density and further k-points of its own for the field's response): 1.7 min on 16 vCPUs (AMD EPYC).", "r²SCAN DFPT Raman tensors and χ⁽²⁾ with their ground state (6 atoms, 108 k-points, 605-point k-mesh for the density and further k-points of its own for the field's response): 26 min on 16 vCPUs (AMD EPYC).", "Together these used 9.7 vCPU-hours."]}}